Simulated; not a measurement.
{"title": "SiH₂CH₃* + H* → SiH₂* + CH₄(g), at two neighbouring rebonded atoms at a step's foot (Si–SiH₂CH₃ and Si–H) on otherwise H-covered Si(001)-2×1 with rebonded SB steps", "sort": "elimination from an adsorbed fragment", "process": "epitaxy on Si from the vapour, or its doping, pretreatment or contamination", "equation": "SiH₂CH₃* + H* → SiH₂* + CH₄(g)", "surface": "H-covered Si(001)-2×1 with rebonded SB steps: a strip of the top layer, three dimers long, that repeats every eight surface spacings. The steps cross its dimer rows, and the lower terrace's first atoms are bonded to their edges. Each dangling bond bears H, except at the reacting site. The site is two neighbouring rebonded atoms at a step's foot (Si and Si), of which the first bears SiH₂CH₃ and the second H. In the equation, * marks a group on the surface.", "series": [{"series": "elimination from an adsorbed fragment, as the face changes (reaction: SiH₂CH₃* + H* → SiH₂* + CH₄(g); crystal: Si; cover of the other sites: H)", "what_changes": "the face", "here": "(001)-2×1 with rebonded SB steps, at two neighbouring rebonded atoms at a step's foot (Si–SiH₂CH₃ and Si–H)"}, {"series": "elimination from an adsorbed fragment, as the reaction changes (crystal: Si; face: (001)-2×1 with rebonded SB steps; cover of the other sites: H; site: two neighbouring rebonded atoms at a step's foot)", "what_changes": "the reaction", "here": "SiH₂CH₃* + H* → SiH₂* + CH₄(g), at two neighbouring rebonded atoms at a step's foot (Si–SiH₂CH₃ and Si–H)"}], "method": {"slab": "The slab has 7 atomic layers, and was built at the bulk's r²SCAN+rVV10 lattice constants. Its lowest two layers are held, as is the underside's ending of H. The top's reconstruction and cover were chosen, and weren't tested against others. For this record DFT relaxed all but the 128 held atoms of the slab's 302 (Si₂₀₅CH₉₆), in a periodic cell of 15.37 by 30.75 Å at 90° (4.73 nm²) that is 25 Å high.", "dft": "Plane-wave PAW DFT in our DFT code, with a cutoff of 510 eV (around which the plane waves fade out), the single k-point (0.25, 0.25), Gaussian smearing of 0.02 eV and a dipole correction. Each gas is one molecule in a box, at the same cutoff. Structures were converged on r²SCAN+rVV10's own forces, to 0.03 eV/Å unless a doubt says otherwise, by our optimiser, in which a learned potential only chooses the next point. Each energy is then a single point with a search for lower electronic states, magnetic ones included. The values in HSE06-D3(BJ), rev-vdW-DF2 and RPBE are such single points on r²SCAN+rVV10's structures, and not those methods' own minima or saddles. RPBE has no dispersion term, so can put a state that dispersion binds, as it does a large adsorbed molecule, far too high.", "search": "Paths were searched with the potential PET-MAD (PET-MAD-S 1.6, learned from r²SCAN without spin), with D3(BJ) added. From 2 choices of reacting atoms it relaxed 103 poses with the bonds half made, tried to climb from 17 of them to saddles, and drove the bonds from 10 other starts, and found 19 paths, repeats included. The choices were of these sorts: the group's CH₃ leaves with the other site's H; the group's CH₃ leaves with the other site's H, and its Si atom bonds to that site. 4 of the lowest paths were then tried in DFT. The record gives one that runs downhill from the gas if there is one, and otherwise the lowest, preferring those without side reactions. Each saddle has a negative curvature in DFT, and was followed down on both sides. A lower path, or another reaction altogether, may exist.", "clusters": "A value “on a cluster” is the slab's in HSE06-D3(BJ), plus the named method's less HSE06-D3(BJ)'s on CH24Si15, which is cut from each structure around the reacting atoms, with H on its 16 cut bonds. A gas is its own cluster. Those runs are our DFT code's, all-electron and scalar-relativistic, with the functionals in x2c-TZVPPall with added diffuse functions, and with no counterpoise correction. Whatever the cluster leaves out, such as most of a molecule's binding by dispersion, stays the hybrid's. As a test of the cut, the change from r²SCAN+rVV10 to HSE06-D3(BJ) in the barrier differs by 0.02 eV between cluster and slab, or 1% of that value.", "zero_point_terms": "They are harmonic, from the vibrations of 13 atoms at and around the reacting bonds, with all the others held. Each is for r²SCAN+rVV10's own states, and needn't suit a method whose value is between others. "}, "known_errors": ["This sort of step hasn't been checked against measurements. Where 17 of our saddles' energies from the gas were set against experiments, mostly for small molecules on silicon and metals, r²SCAN+rVV10 was off by 0.38 eV on average (70% of their mean size), and too low in 16. On the same structures the error was 0.30 eV (55%) in rev-vdW-DF2, 0.28 eV (51%) in RPBE.", "In 94 random steps of this kind, a second search with two to four times the tries found a path more than 0.1 eV lower, or one with no barrier, in 6, where barriers averaged 1.0 eV. Six slower ones hadn't ended, and neither search can find a mechanism that wasn't among its routes.", "On our structures, mostly of non-metals, VASP's single points repeated 133 of r²SCAN+rVV10's barriers to 0.008 eV on average (1% of their mean size), and 159 reaction energies to 0.012 eV (1%). A finer k-mesh moved such values by under 0.01 eV on average (under 1%), and by 0.17 eV at most.", "Energies are electronic ones, extrapolated to no smearing, with no zero-point, thermal or entropy terms and no spin–orbit coupling. They hold for this slab and coverage, and the slab's size wasn't varied for this case."], "doubts": ["Some of these results are doubtful; see the notes after them."], "reacting_bonds": {"site_and_mechanism": "the group's CH₃ leaves with the other site's H", "bonds_to_form": ["C297–H295"], "bonds_to_break": ["Si296–C297", "Si24–H295"]}, "outcome": "One saddle was found on the path.", "values": [{"quantity": "barrier", "definition": "The energy of the saddle less that of the path's start.", "eV": {"r²SCAN+rVV10": 2.95, "HSE06-D3(BJ)": 2.89, "rev-vdW-DF2": 2.76, "RPBE": 2.9, "ωB97M-V on a cluster": 3.12}, "agreement": "The slab's 3 methods with dispersion span 0.19 eV, or 6% of r²SCAN+rVV10's value.", "zero_point_term_to_add_eV": {"r²SCAN+rVV10": -0.05}}, {"quantity": "reverse barrier, with further reactions", "definition": "The energy of the saddle less that of the path's end. It isn't that of the equation as written, since other bonds have changed too (in the path's end, Si23–Si27 parted).", "eV": {"r²SCAN+rVV10": 1.82, "HSE06-D3(BJ)": 1.84, "rev-vdW-DF2": 1.57, "RPBE": 1.63, "ωB97M-V on a cluster": null}, "agreement": "The slab's 3 methods with dispersion span 0.27 eV, or 15% of r²SCAN+rVV10's value.", "zero_point_term_to_add_eV": {"r²SCAN+rVV10": -0.05}}, {"quantity": "reaction energy, with further reactions", "definition": "The energy of the products apart less that of the surface before the step. It's negative where the step releases energy. The surface after was relaxed from this path's end, and may not be in its lowest form. It isn't that of the equation as written, since other bonds have changed too (in the surface after the step, Si23–Si27 parted).", "eV": {"r²SCAN+rVV10": 1.23, "HSE06-D3(BJ)": 1.19, "rev-vdW-DF2": 1.3, "RPBE": 1.17, "ωB97M-V on a cluster": null}, "agreement": "The slab's 3 methods with dispersion agree on the sign, and span 0.11 eV, or 9% of r²SCAN+rVV10's value. RPBE, without dispersion, has the same sign as r²SCAN+rVV10.", "zero_point_term_to_add_eV": {"r²SCAN+rVV10": -0.01}}, {"quantity": "reaction energy to the lowest product found", "definition": "The same equation's energy, to the lowest product of a separate search over sites and conformers, which a learned potential proposed and DFT relaxed. No path to that product was calculated. This case's series take this value. Its route or site, before it relaxed: the group's CH₃ leaves with the other site's H. In it Si24 is bonded to Si55, Si296, Si56 and Si28; Si296 is bonded to H301, H302, Si24 and Si23.", "eV": {"r²SCAN+rVV10": 0.99, "HSE06-D3(BJ)": 0.99, "rev-vdW-DF2": 0.88, "RPBE": 0.63}, "agreement": "The slab's 3 methods with dispersion agree on the sign, and span 0.11 eV, or 11% of r²SCAN+rVV10's value. RPBE, without dispersion, has the same sign as r²SCAN+rVV10."}, {"quantity": "reaction energy before anything leaves, with further reactions", "definition": "The energy of the path's end less that of the surface before the step. It isn't that of the equation as written, since other bonds have changed too (in the path's end, Si23–Si27 parted).", "eV": {"r²SCAN+rVV10": 1.09, "HSE06-D3(BJ)": 1.0, "rev-vdW-DF2": 1.16, "RPBE": 1.27, "ωB97M-V on a cluster": null}, "agreement": "The slab's 3 methods with dispersion agree on the sign, and span 0.16 eV, or 15% of r²SCAN+rVV10's value. RPBE, without dispersion, has the same sign as r²SCAN+rVV10.", "zero_point_term_to_add_eV": {"r²SCAN+rVV10": 0.01}}, {"quantity": "desorption energy of what leaves, with further reactions", "definition": "The energy of the products apart less that of the path's end. It includes the surface's relaxation afterwards, and no barrier to it was searched for. It isn't that of the equation as written, since other bonds have changed too (in the surface after the step, Si23–Si27 parted; in the path's end, Si23–Si27 parted).", "eV": {"r²SCAN+rVV10": 0.14, "HSE06-D3(BJ)": 0.19, "rev-vdW-DF2": 0.15, "RPBE": -0.1, "ωB97M-V on a cluster": null}, "agreement": "The slab's 3 methods with dispersion agree on the sign, and span 0.05 eV, or 36% of r²SCAN+rVV10's value. RPBE, without dispersion, has the opposite sign to r²SCAN+rVV10.", "zero_point_term_to_add_eV": {"r²SCAN+rVV10": -0.01}}], "rate_constants": {"about": "log₁₀ of rates in s⁻¹ over one saddle at one site, by harmonic transition-state theory. Each takes its method's energies, and r²SCAN+rVV10's quantum vibrations of the atoms that the zero-point terms cover, with those under 50 cm⁻¹ raised to that. The spread is that of the methods with dispersion. It isn't the whole error, since tunnelling, other paths, anharmonic motion and the other atoms' entropy are left out. None is given where a barrier is too low for the theory, or from a molecule that the method binds by under 3kT. They haven't been checked against measurements, and aren't rates of growth or etching.", "tables": [{"of": "From the path's start over the saddle.", "rates": [{"celsius": 400, "log10_per_second": {"r²SCAN+rVV10": -8.9, "HSE06-D3(BJ)": -8.4, "rev-vdW-DF2": -7.5, "RPBE": -8.5, "ωB97M-V on a cluster": -10.2}, "spread_in_decades": 2.7}, {"celsius": 600, "log10_per_second": {"r²SCAN+rVV10": -3.9, "HSE06-D3(BJ)": -3.5, "rev-vdW-DF2": -2.8, "RPBE": -3.6, "ωB97M-V on a cluster": -4.9}, "spread_in_decades": 2.1}, {"celsius": 800, "log10_per_second": {"r²SCAN+rVV10": -0.7, "HSE06-D3(BJ)": -0.4, "rev-vdW-DF2": 0.2, "RPBE": -0.5, "ωB97M-V on a cluster": -1.5}, "spread_in_decades": 1.7}, {"celsius": 1000, "log10_per_second": {"r²SCAN+rVV10": 1.4, "HSE06-D3(BJ)": 1.7, "rev-vdW-DF2": 2.2, "RPBE": 1.6, "ωB97M-V on a cluster": 0.8}, "spread_in_decades": 1.4}]}]}, "notes": ["ωB97M-V on a cluster gave no energy for the path's end and the surface after the step. A closed shell or a doublet on the cluster can't stand for the slab's spin."], "states": {"about": "All of these are r²SCAN+rVV10's, unless a key names another method. An atom's number is its place in the cell, and a bonded neighbour is any atom within about 1.3 times the sum of the covalent radii, which at a saddle can be a mere contact. Energies count from the surface before the step, with any arriving gas far away. An imaginary wavenumber is from DFT's curvature along a direction that the optimiser's model gave, so its size is a lower limit. Stiff vibrations are the harmonic ones above 1300 cm⁻¹, of the atoms around the reacting bonds alone. Bader's charges are left out where their basins were doubtful, and on a slab with covalent bonds between like atoms, where their signs can mislead. Löwdin's are on another scale, and are too positive by the electrons that their orbitals miss, as their mean shows. Atoms' moments are Hirshfeld's. A slab's gap and edges are those of the whole thin slab at its k-points, surface states and underside included, so they aren't the material's own. Those points omit Γ, so they can overstate even the slab's gap, and serve only to compare states. Where a molecule has no bound empty level, its LUMO is a state of its box. The dipole is the whole cell's, and is positive where its positive end is on top.", "in_order": [{"state": "the surface before the step", "is": "a minimum", "energy_eV": 0.0, "lengths_Å": {"C297–H295": 4.39, "Si296–C297": 1.87, "Si24–H295": 1.49}, "stiff_vibrations_per_cm": [1447, 1451, 2154, 2183, 2187, 3023, 3104, 3109], "bonded_neighbours_Å": {"Si24": "H295 1.49, Si55 2.39, Si56 2.40, Si28 2.51", "H295": "Si24 1.49", "Si296": "H302 1.49, H301 1.49, C297 1.87, Si23 2.35", "C297": "H298 1.09, H300 1.09, H299 1.09, Si296 1.87"}, "loewdin_charges_e": {"Si24": 0.16, "H295": -0.05, "Si296": 0.6, "C297": -0.75, "mean of all atoms": 0.04}, "gap_eV": {"r²SCAN+rVV10": 1.42, "HSE06-D3(BJ)": 1.85}, "band_edges_from_the_vacuum_eV": {"r²SCAN+rVV10": {"highest_filled": -5.25, "lowest_empty": -3.83}, "HSE06-D3(BJ)": {"highest_filled": -5.48, "lowest_empty": -3.63}}, "dipole_e_Å": 0.58}, {"state": "the path's start", "is": "a minimum", "energy_eV": -0.03, "lengths_Å": {"C297–H295": 4.15, "Si296–C297": 1.87, "Si24–H295": 1.49}, "stiff_vibrations_per_cm": [1448, 1452, 2153, 2180, 2184, 3024, 3103, 3109], "bonded_neighbours_Å": {"Si24": "H295 1.49, Si55 2.38, Si56 2.40, Si28 2.51", "H295": "Si24 1.49", "Si296": "H302 1.49, H301 1.49, C297 1.87, Si23 2.34", "C297": "H298 1.09, H300 1.09, H299 1.09, Si296 1.87"}, "loewdin_charges_e": {"Si24": 0.17, "H295": -0.05, "Si296": 0.6, "C297": -0.75, "mean of all atoms": 0.04}, "gap_eV": {"r²SCAN+rVV10": 1.42, "HSE06-D3(BJ)": 1.86}, "dipole_e_Å": 0.54}, {"state": "the saddle", "is": "a saddle", "energy_eV": 2.91, "lengths_Å": {"C297–H295": 1.2, "Si296–C297": 2.18, "Si24–H295": 2.26}, "angles_deg": {"Si296–C297–H295": 67, "Si24–H295–C297": 155}, "imaginary_wavenumber_per_cm": 263, "bonded_neighbours_Å": {"Si24": "Si55 2.41, Si56 2.44, Si28 2.56", "H295": "C297 1.20", "Si296": "H301 1.48, H302 1.49, C297 2.18, Si23 2.32", "C297": "H299 1.09, H300 1.09, H298 1.11, H295 1.20, Si296 2.18"}, "loewdin_charges_e": {"Si24": -0.25, "H295": 0.21, "Si296": 0.63, "C297": -0.66, "mean of all atoms": 0.04}, "gap_eV": {"r²SCAN+rVV10": 1.09, "HSE06-D3(BJ)": 1.49}, "dipole_e_Å": 0.93}, {"state": "the path's end", "is": "a minimum", "energy_eV": 1.09, "lengths_Å": {"C297–H295": 1.09, "Si296–C297": 4.34, "Si24–H295": 3.15}, "bonded_neighbours_Å": {"Si24": "Si56 2.39, Si55 2.39, Si28 2.54", "H295": "C297 1.09", "Si296": "H302 1.49, H301 1.49, Si23 2.32, Si27 2.35", "C297": "H300 1.09, H298 1.09, H299 1.09, H295 1.09"}, "loewdin_charges_e": {"Si24": 0.03, "H295": 0.19, "Si296": 0.27, "C297": -0.64, "mean of all atoms": 0.04}, "moments_muB": {"cell": 0.0, "Si24": -0.57, "Si23": 0.54}, "gap_eV": {"r²SCAN+rVV10": 1.11, "HSE06-D3(BJ)": 1.47}, "dipole_e_Å": 0.47, "other_bonds_since_the_reactants": "Si27–Si296 formed, and Si23–Si27 parted"}, {"state": "the surface after the step", "is": "a minimum", "stiff_vibrations_per_cm": [2165, 2178], "bonded_neighbours_Å": {"Si24": "Si56 2.39, Si55 2.39, Si28 2.54", "Si296": "H302 1.49, H301 1.49, Si23 2.32, Si27 2.35"}, "loewdin_charges_e": {"Si24": 0.04, "Si296": 0.27, "mean of all atoms": 0.04}, "moments_muB": {"cell": 0.0, "Si24": -0.59, "Si23": 0.56}, "gap_eV": {"r²SCAN+rVV10": 1.12, "HSE06-D3(BJ)": 1.46}, "band_edges_from_the_vacuum_eV": {"r²SCAN+rVV10": {"highest_filled": -5.02, "lowest_empty": -3.91}, "HSE06-D3(BJ)": {"highest_filled": -5.2, "lowest_empty": -3.74}}, "dipole_e_Å": 0.45, "other_bonds_since_the_reactants": "Si27–Si296 formed, and Si23–Si27 parted"}, {"state": "the leaving gas", "is": "a molecule of CH₄", "lengths_Å": {"C297–H295": 1.09}, "bonded_neighbours_Å": {"H295": "C297 1.09", "C297": "H298 1.09, H299 1.09, H300 1.09, H295 1.09"}, "loewdin_charges_e": {"H295": 0.21, "C297": -0.65, "mean of all atoms": 0.04}, "homo_lumo_gap_eV": {"r²SCAN+rVV10": 9.74, "HSE06-D3(BJ)": 10.18}}]}, "structures": {"about": "Positions in Å of the reacting groups and the atoms that hold them, with the vacuum along +z. The slab is periodic in its plane, so two bonded atoms may be printed a cell apart. The minima and saddles are r²SCAN+rVV10's.", "the path's start": "Si23 7.71 10.65 13.76; Si24 11.51 10.63 13.74; Si27 7.75 13.15 13.55; Si28 11.47 13.13 13.57; Si55 9.60 9.86 12.53; Si56 13.45 9.88 12.56; H295 11.50 10.14 15.15; Si296 7.80 10.10 16.03; C297 7.99 8.26 16.33; H298 7.13 7.72 15.93; H299 8.88 7.87 15.84; H300 8.06 8.04 17.40; H301 8.96 10.84 16.61; H302 6.57 10.62 16.68", "the saddle": "Si23 7.78 10.64 13.61; Si24 11.46 10.54 13.99; Si27 7.76 13.16 13.53; Si28 11.46 13.07 13.59; Si55 9.73 9.89 12.44; Si56 13.37 9.89 12.62; H295 10.13 9.32 15.35; Si296 8.27 10.05 15.80; C297 9.59 8.32 15.74; H298 8.65 8.06 16.27; H299 9.61 7.70 14.85; H300 10.37 8.03 16.46; H301 9.13 10.93 16.62; H302 7.19 9.52 16.67", "the path's end": "Si23 7.67 9.78 13.75; Si24 11.49 10.65 13.70; Si27 7.74 13.51 13.71; Si28 11.46 13.18 13.60; Si55 9.64 9.71 12.50; Si56 13.44 9.88 12.56; H295 10.46 8.83 16.07; Si296 7.74 11.64 15.13; C297 9.79 8.01 16.33; H298 8.86 8.41 16.73; H299 9.57 7.43 15.43; H300 10.27 7.37 17.06; H301 8.96 11.64 15.98; H302 6.55 11.71 16.03"}, "notes_on_the_results": {"doubts": ["On this path the group's Si atom doesn't bond to the site that has lost its H. So the path's reaction energy, and any reverse barrier, are those of a form that lies well above the lowest product.", "By the path's end, Si23–Si27 parted too. The equation doesn't show that, and the energies include it."]}, "run_times": ["relaxations with the learned potential PET-MAD and D3(BJ) (302 atoms): 83 s on 8 vCPUs (AMD EPYC).", "search for the step's paths with the learned potential PET-MAD and D3(BJ) (302 atoms): 12,482 s on 16 vCPUs (AMD EPYC).", "r²SCAN+rVV10 relaxation in our DFT code, with the learned potential PET-MAD choosing the steps, 3 runs (297 to 302 atoms): 345 to 403 s each on 16 vCPUs (AMD EPYC, Intel Xeon).", "a run of our DFT code that needed more memory, 10 runs (297 to 302 atoms): 161 to 745 s each on 16 vCPUs (AMD EPYC, AMD EPYC 9755, Intel Xeon).", "r²SCAN+rVV10 single point in our DFT code, with a search for lower electronic states, 6 runs (297 to 302 atoms): 220 to 1,470 s each on 32 vCPUs (AMD EPYC, AMD EPYC 9755, Intel Xeon).", "r²SCAN+rVV10 search for saddles and their ends in our DFT code, with the learned potential PET-MAD choosing the steps (302 atoms): 8,166 s on 16 vCPUs (AMD EPYC).", "r²SCAN+rVV10 relaxation of a molecule in our DFT code, with the learned potential PET-MAD choosing the steps (5 atoms): 37 s on 8 vCPUs (Intel Xeon).", "r²SCAN+rVV10 single point of a molecule in our DFT code, with a search for lower electronic states (5 atoms): 29 s on 8 vCPUs (Intel Xeon).", "rev-vdW-DF2 single point of a molecule in our DFT code, with a search for lower electronic states (5 atoms): 13 s on 8 vCPUs (Intel Xeon).", "RPBE single point of a molecule in our DFT code, with a search for lower electronic states (5 atoms): 7 s on 8 vCPUs (Intel Xeon).", "HSE06-D3(BJ) single point of a molecule in our DFT code, with a search for lower electronic states (5 atoms): 13 s on 8 vCPUs (Intel Xeon).", "rev-vdW-DF2 single point in our DFT code, with a search for lower electronic states, 2 runs (297 to 302 atoms): 233 to 263 s each on 32 vCPUs (AMD EPYC 9755).", "RPBE single point in our DFT code, with a search for lower electronic states, 2 runs (297 to 302 atoms): 331 to 417 s each on 16 vCPUs (AMD EPYC, Intel Xeon).", "HSE06-D3(BJ) single point in our DFT code, with a search for lower electronic states (302 atoms): 2,542 s on 32 vCPUs (Intel Xeon).", "rev-vdW-DF2 single points on 4 structures in our DFT code, with a search for lower electronic states (302 atoms): 1,742 s on 32 vCPUs (Intel Xeon).", "RPBE single points on 4 structures in our DFT code, with a search for lower electronic states (302 atoms): 1,649 s on 16 vCPUs (AMD EPYC).", "HSE06-D3(BJ) single points on 4 structures in our DFT code, with a search for lower electronic states (302 atoms): 5,829 s on 32 vCPUs (AMD EPYC).", "r²SCAN+rVV10 force constants by finite differences in our DFT code, 5 runs (297 to 302 atoms): 3,791 to 11,819 s each on 16 vCPUs (AMD EPYC, Intel Xeon).", "r²SCAN+rVV10 force constants by finite differences in our DFT code (5 atoms): 75 s on 8 vCPUs (Intel Xeon).", "search for the lowest product with the learned potential PET-MAD and D3(BJ) (302 atoms): 866 s on 16 vCPUs (AMD EPYC).", "r²SCAN+rVV10 single point in our DFT code, with a search for lower electronic states (297 atoms): 657 s on 16 vCPUs (Intel Xeon).", "HSE06-D3(BJ) single point in our DFT code, with a search for lower electronic states (297 atoms): 46 s on one H100.", "ωB97M-V single point in our DFT code, with a search for lower electronic states (297 atoms): 235 s on one H100.", "single points of a molecule or a capped cluster in HSE06-D3(BJ), ωB97M-V, r²SCAN+rVV10, in a triple-zeta basis, in our DFT code, 3 runs (40 atoms): 49 to 137 s each on 16 vCPUs (Intel Xeon).", "single points of a molecule or a capped cluster in HSE06-D3(BJ), ωB97M-V, r²SCAN+rVV10, in a triple-zeta basis, in our DFT code (5 atoms): 3 s on 8 vCPUs (AMD EPYC 9755)."]}